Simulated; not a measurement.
{"material": "amorphous SiO₂/largely crystalline HfO₂ with an oxide layer of 75% Sr and 25% Al", "family": "dipole layers between amorphous silica and largely crystalline hafnia", "design": {"dopant": "Al", "codopant": "Sr", "share": 75}, "added_cations_1e14_per_cm2": {"Al": 1.81, "Sr": 5.44}, "method": "Learned potentials made this structure. NEP89 quenched the two films, and PET-MAD relaxed them, and then, with every mass set to 25 u, melted the middle of the stack at 5000 K, held it at 3200 K for 4.5 ps, cooled it to 1400 K in 9 ps and then to 100 K, and relaxed it. r²SCAN in our DFT code at 500 eV (PAW, Γ point, dipole correction) then relaxed it for up to 12 steps, towards 0.12 eV/Å. Atoms tagged 0 stayed where the potentials put them, and those tagged 2 moved as one body. The undoped stacks' and crystalline oxides' values were calculated beforehand in our DFT code, with the same PAW files. A threshold shift is the vacuum step of a blank, which is the same stack with a layer of HfO₂, less this stack's.", "check_against_measurements": {"summary": "This method missed its check against measured shifts twice. At first, against the stack with no layer, only three of La, Al, Y, Mg and Sc had the right sign, where four were asked. The blank was brought in after that, and Ti, Ta, Sr and three lanthanides were tried, the last with Y standing in for them in the melt. Differences between layers were then 0.32 V off (root mean square), where 0.25 was allowed and predicting no change gives 0.44. Against the blank, ten of the 11 shifts were too negative, and two of the three measured as positive weren't reproduced. The most negative shift was about twice the largest reported for it, and for the four new elements with negative measured shifts, differences were no better than predicting none. So the check supports a large change's direction, and not its size. Most measured doses are unknown, and two values are inferred from abstracts. The other elements, and the gap, thickness and energy, are unchecked.", "properties": {"threshold shift": {"bar": "missed, with differences between layers 0.32 V off, where 0.25 was allowed and predicting no change gives 0.44, and two of three measured positive shifts not reproduced", "least_change_taken_as_resolved": "0.75 V"}}}, "limits": "There is no silicon channel, gate metal or fixed charge, and the layer was put at the interface by hand. The potentials have no explicit long-range electrostatics. PET-MAD's energies favour large dipoles more than r²SCAN's do, so it probably exaggerates differences between layers. The slab's free faces can set its gap. The melt's height is fixed by an assumed volume for each oxide, which the added thickness mostly repeats.", "zero_of_the_shifts": "The blank only adds HfO₂ to HfO₂, which should shift nothing, yet its vacuum step lies 0.26 ± 0.05 V from that of the stack with no layer, for an unknown cause. So the zero of these shifts is unsure by about that much, and those from the blank were mostly more negative than the measured ones.", "cells": 128, "threshold_shift_V": {"mean": -0.864, "standard_error": 0.083}, "added_thickness_angstrom": {"mean": 2.36, "standard_error": 0.027}, "slab_gap_r2SCAN_plus_HSE06_opening_eV": {"mean": 4.73, "standard_error": 0.043}, "energy_per_cation_from_crystalline_oxide_eV": {"mean": -0.85, "standard_error": 0.031}, "single_cells_shifts_V": [-1.48, -2.51, -2.49, -1.02, -1.11, -0.08, -1.92, -0.45, 0.39, -1.21, -1.24, -1.84, -1.2, -0.68, -0.56, -0.89, 0.75, -0.73, 0.1, -2.29, -0.91, -0.82, -0.93, 0.25, -1.45, -0.09, -1.86, -2.34, 0.24, -2.09, 1.37, -1.4, -1.98, -0.37, 1.21, -1.99, -1.9, -0.41, -1.04, -0.19, 0.17, 0.78, -1.14, 1.21, -1.57, 0.54, -0.36, -0.56, -0.97, 0.63, -1.21, -2.0, -0.68, -2.2, -0.44, -1.56, -1.69, -1.54, -0.37, -1.02, -0.69, -1.91, -1.49, -0.04, -0.64, -0.27, -1.01, -2.39, -2.0, -0.23, -2.99, 0.17, 0.38, -0.49, -0.14, -0.03, 0.08, -1.57, -1.28, -1.03, -0.51, -2.19, -2.16, -2.42, -1.5, -0.53, -0.39, -0.41, -2.65, -0.82, -0.95, -1.52, 0.57, 0.39, -2.04, -1.77, -1.32, -1.0, 0.53, -1.07, -0.74, -1.09, -0.41, 0.2, -1.53, -0.59, -0.95, -1.28, -0.87, -1.51, -1.04, 0.28, -0.97, -1.59, -0.35, -0.88, 0.59, -0.37, -1.28, -0.59, -0.13, -1.04, 0.75, 0.13, -2.8, -1.94, 1.08, -1.22], "report": "Means over 128 cells, each ± its standard error. Learned potentials melted, quenched and relaxed them, and r²SCAN relaxed their middles further.\nThreshold shift from the blank: −0.86 ± 0.08 V. Single cells scatter by 0.94 V, with quartiles of −1.52, −0.94 and −0.26 V.\nThat is a dipole of −0.32 ± 0.03 D for each added cation, counted positive where the hafnia's side is positive.\nFrom the stack with no layer, the shift would be −0.60 ± 0.09 V. The check against measurements didn't settle which zero is better.\nFormal ionic charges on the same atoms, with no electronic screening, would give −0.75 ± 0.28 V from the blank.\nIn 4 of the cells, HSE06 at fixed atoms moves the shift by −0.02 ± 0.02 V. That isn't included.\nMeasured with Al alone, in other stacks: +40 mV for each 10¹⁴/cm² (Suarez-Segovia et al., IEEE Electron Device Letters), and +0.12 V for 0.56 nm of its oxide (Zheng et al., IEEE Transactions on Electron Devices, 2022).\nMeasured with Sr alone, in other stacks: the most negative of five caps of unknown dose (Kirsch et al., Applied Physics Letters, 2008), whose shifts were 0.25 to 0.6 V in size (Sivasubramani et al., VLSI Symposium 2007).\nAl: effective coordination number 4.1, with Al–O bonds of 1.78 Å. Of its oxygens, 35% also bind Si and 59% Hf. Its depths have a standard deviation of 1.9 Å.\nSr: effective coordination number 5.1, with Sr–O bonds of 2.53 Å. Of its oxygens, 53% also bind Si and 54% Hf. Its depths have a standard deviation of 1.9 Å.\nAgainst the stack with no layer, Si–O–Si bridges change by −1.4 ± 0.2 a cell, and oxygens on just one Si by +3.0 ± 0.4. Against the blank, whose HfO₂ itself opens about two bridges, they change by +0.6 ± 0.2 and −1.1 ± 0.3.\nThickness added to the stack with no layer: +2.36 ± 0.03 Å. The melt was held 2.40 Å taller, by an assumed 33.1 Å³ for each added cation with its oxygen, so this thickness mostly repeats an input.\nGap of the whole slab: 4.73 ± 0.04 eV, against 5.09 in the blank. It is r²SCAN's mean of 3.73 eV, plus the 1.00 eV that HSE06 adds in 4 of the cells.\nIn r²SCAN the highest filled state lies 94% on O, with 19% in the two unmelted outer layers. In r²SCAN the lowest empty state lies 52% on O, 32% on Hf, 9% on Si, 6% on Sr, with 60% in the two unmelted outer layers. A state's shares are as our DFT code divides it among the atoms, and another division would give other shares.\nEnergy to take in a cation from Al₂O₃ (space group 167, relaxed in r²SCAN in VASP) and SrO (space group 225, relaxed in r²SCAN in VASP): −0.85 ± 0.03 eV. It includes what the fast quench leaves in the glass.\nr²SCAN's root mean square force on the melted atoms was 0.24 eV/Å before it relaxed them. The largest force left in a cell has a median of 0.10 eV/Å, and is at most 1.52.", "run_times": ["melt and quench of 2 cells with the learned potential PET-MAD, 64 runs (161 atoms): 2,512 to 5,317 s each on 4 vCPUs (AMD EPYC, Intel Xeon).", "r²SCAN relaxation in our DFT code, 128 runs (161 atoms): 124 to 1,238 s each on 16 vCPUs (AMD EPYC, Intel Xeon).", "HSE06 single point in our DFT code, 4 runs (161 atoms): 548 to 778 s each on 16 vCPUs (AMD EPYC, Intel Xeon)."]}